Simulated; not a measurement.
{"formula": "Cr", "space_group": "Im-3m", "property": "sound speeds, the Debye temperature, and rough estimates of the thermal conductivity", "method": {"name": "Christoffel's equation for sound, starting from the crystal as relaxed in r²SCAN", "program": "VASP 6.6.1", "run_in": "r²SCAN", "by_quantity": ["Debye temperature, longitudinal speed of sound, transverse speed of sound: r²SCAN, from the elastic constants"], "in_general": "The elastic constants, from strained cells in the ground state's own method, give the speeds and the Debye temperature. Cahill's model gives the conductivity of a glass, and Slack's formula a rough one for the crystal, with no scattering calculated and the anharmonicity guessed from Poisson's ratio. In our test on 51 measured crystals, with r²SCAN's elastic constants, Slack's was typically off by a factor of 2.6, either way. The ground state's own program gives the stresses. Our own scripts fit the elastic constants to them, and apply the published formulas."}, "values": {"longitudinal_sound_speed_of_a_polycrystal_in_km/s": 6.36, "shear_sound_speed_of_a_polycrystal_in_km/s": 4.29, "Debye_mean_of_the_sound_speeds_in_km/s": 4.67, "highest_sound_speed_in_any_direction_in_km/s": 6.76, "lowest_sound_speed_in_any_direction_in_km/s": 4.02, "acoustic_impedance_of_a_polycrystal_in_MRayl": 42.2, "Debye_temperature_from_the_elastic_constants_in_K": 592, "least_lattice_thermal_conductivity_at_300_K_by_Cahill's_model_in_W/(m_K)": 1.24, "lattice_thermal_conductivity_at_300_K_by_Slack's_formula_in_W/(m_K)": null}, "structure": {"cell": {"a": 2.963}, "sites": [["Cr", "2a", 0, 0, 0]], "relaxed_in": "r²SCAN", "starting_structure": "a measured one from the Crystallography Open Database"}, "notes_on_the_results": {"notes": ["Sound, from the elastic constants by VASP's r²SCAN: in a polycrystal 6.36 km/s lengthwise and 4.29 in shear, from a bulk modulus of 106 GPa, a shear modulus of 122 GPa and a density of 6.64 g/cm³. Its acoustic impedance is 42.2 MRayl.", "The three waves' speeds in km/s are 6.76, 4.02 and 4.02 along a. Over all directions they range from 4.02 to 6.76.", "Debye temperature: 592 K, from a mean speed of 4.67 km/s, which is over the single crystal's directions and weights the slowest waves most.", "Cahill's model gives 1.24 W/(m K) at 300 K for the conductivity that its lattice would have as a glass, which is roughly the least that it could have.", "In r²SCAN it is a metal, whose electrons carry and scatter heat, so Slack's estimate is left out."]}, "run_times": {"this_calculation": ["The learned potential PET-OMat, finite-difference Hessian to precondition DFT's relaxation, 3 runs (2 atoms): 1 s each on 4 vCPUs (AMD EPYC), summing to 3 s.", "VASP, r²SCAN relaxation in a fixed cell for the elastic constants, 2 runs (2 atoms, 28×28×28 k-mesh, spin-polarised, 1 step): 9.6 to 9.8 min each on 32 vCPUs (AMD EPYC).", "VASP, r²SCAN relaxation in a fixed cell for the elastic constants (2 atoms, 28×28×28 k-mesh, spin-polarised, 1 step): 2.4 min on 16 vCPUs (AMD EPYC).", "Together these used 11 vCPU-hours."]}}